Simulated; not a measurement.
{"formula": "Th2Se5", "space_group": "Pbcn", "property": "the gap and the moments in a hybrid functional", "method": {"name": "a hybrid functional, starting from the crystal as relaxed in r²SCAN", "program": "dft", "settings": {"hybrid": "r2SCAN0"}, "run_in": "r²SCAN0", "as_run": ["The DFT code calculated the crystal as relaxed in r²SCAN, with no atom moved, in r²SCAN0, which has 25% exact exchange at every range, with the rest of exchange and correlation from r²SCAN."], "in_general": "Bands and any moments are made self-consistent in the hybrid from the ground state's magnetic order, with atoms held and without spin–orbit coupling. The less a crystal screens, the more exact exchange it needs. In our tests against 125 nonmagnetic solids' measured gaps, HSE06 was mostly nearer where PBE0 gave under 5 eV, which averaged 0.5 too wide. PBE0 was nearer above. Beyond 6.5 eV both fell short. The DFT code gives the levels and the moments, and our own scripts find the band edges among them."}, "notes": ["The DFT code calculated the crystal as relaxed in r²SCAN, with no atom moved, in r²SCAN0, which has 25% exact exchange at every range, with the rest of exchange and correlation from r²SCAN."], "values": {"band_gap_by_r²SCAN0_in_eV": 2.04}, "structure": {"cell": {"a": 8.029, "b": 10.722, "c": 8.041}, "sites": [["Th", "8d", 0.262, 0.1471, -0.0129], ["Se", "4c", 0, 0.7496, 0.25], ["Se", "8d", 0.11, 0.1021, 0.3596], ["Se", "8d", 0.1325, 0.3927, 0.1162]], "relaxed_in": "r²SCAN", "starting_structure": "a measured one from the Crystallography Open Database"}, "notes_on_the_results": {"notes": ["Band gap (r²SCAN0): 2.04 eV, indirect, from a point near k = (0.43, 0.49, 0.08) to a point near k = (0.43, 0, 0.08). At their nearest, the two edges' k-points lie 0.29 Å⁻¹ apart. The least direct gap is 2.08 eV, at a point near k = (0.43, 0, 0.08). r²SCAN's own gap is 1.04 eV, and its least direct gap is 1.07 eV. Here k is in the reciprocal axes of the conventional cell."]}, "run_times": {"this_calculation": ["r²SCAN0 single point with band energies (28 atoms, 24 k-points, bands at 4 k-points): 1.8 min on 32 vCPUs (Intel Xeon)."]}}